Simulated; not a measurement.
{"formula": "Th2O(PO4)2", "space_group": "Cmce", "property": "point defect", "of": {"defect": "La on Th's site"}, "method": {"name": "HSE06 supercell at one k-point, with the atoms held where r²SCAN left them after a search in PBEsol, and corrected for its size", "program": "VASP 6.6.1, with our DFT code for the band gap and the permittivities, and pydefect 0.10.1 for the correction"}, "notes": ["Charges from +3 to −1 were calculated, in a supercell of 104 atoms whose images lie 11.7 Å apart. There, at one mean-value k-point, away from Γ, VASP relaxed 17 defect structures with PBEsol, and then, with r²SCAN, the best at each charge that the defect held. A relaxation stops, often at its first step in the second functional, once it is predicted to gain under 4 meV more in the first or 8 meV in the second, and that gain is counted. One that runs out of steps may have up to 50 meV left. The size correction (after Kumagai and Oba) uses a static permittivity of 8.7 to 9.6 by axis.", "Where La has a partly filled d or f shell, its levels are less sure, since its structures and spins come from semilocal functionals, and a hybrid too can misplace such a shell. Much of the conduction-band bottom lies on Th, whose 5f levels r²SCAN misplaces, so the defect's levels are less sure than usual.", "Only the nearest neighbours are listed, so longer bonds may be left out.", "The remaining notes are on the crystal's structure and ground state.", "The gap in r²SCAN is typically 20 to 30% too narrow, by our tests."], "caution": "Some of these results are doubtful; see the notes after them.", "values": {"host_band_gap_eV": 6.95, "stable_charges": null, "transition_levels": [{"charges": "+2/0", "above_valence_band_eV": null, "below_conduction_band_eV": null}, {"charges": "0/-1", "above_valence_band_eV": 1.47, "below_conduction_band_eV": 5.48}]}, "structure": {"cell": {"a": 7.219, "b": 9.266, "c": 12.915}, "sites": [["Th", "8f", 0, 0.2072, 0.0725], ["P", "8f", 0, 0.1104, 0.3595], ["O", "4a", 0, 0, 0], ["O", "8f", 0, 0.0519, 0.6236], ["O", "8f", 0, 0.1462, 0.2448], ["O", "16g", 0.167, 0.1822, 0.416]], "relaxed_in": "r²SCAN", "starting_structure": "a calculated one from the Materials Project"}, "ground_state": {"method": "r²SCAN", "program": "our DFT code", "energy_above_hull_meV_per_atom": 9, "magnetic_order": "none"}, "notes_on_the_results": {"notes": ["VASP then ran HSE06 on four of the defect's structures and on the perfect cell, with the atoms held. Those are the states that were stable in r²SCAN or might become so, with any other spin that lay lowest in PBEsol but that neither of the two could hold, and the hybrid hasn't tested any other charge. The valence-band top is the perfect cell's highest level, moved by r²SCAN's step from its k-point to the true top, and the gap of 7.0 eV is HSE06's by our DFT code. These values leave out spin–orbit coupling, which narrows the ground state's gap by 0.10 eV.", "The study in r²SCAN has these doubts. The closed shell at a charge of +1 came out unstable beside a stable open one, from whose structure it wasn't started. So a lower form or spin of it may have been missed, and its energy and levels aren't settled. The hybrid ran only on its structures, so a level beside a charge of +1 isn't settled here either.", "As the Fermi level rises through the gap, the defect's charge seems to go from +2 to 0, then −1. (+2/0) isn't settled, and came out 0.65 eV above the valence-band top and 6.30 eV below the conduction-band bottom. It takes more than one electron at once (negative U), and there the charge +1 lies 0.58 eV higher. (0/−1) lies 1.47 eV above the valence-band top and 5.48 eV below the conduction-band bottom.", "Counting from the valence-band top, the study from r²SCAN's energies, in the same gap, has (+2/0) at 0.62 eV; (0/−1) at 1.42 eV. Not all of that study's levels are settled.", "At a charge of −1, it has 7 O at 2.23 to 2.66 Å, where Th had 7 O at 2.14 to 2.57 Å. At a charge of 0, with one unpaired electron and 91% of the atoms' spin on one O, it has 7 O at 2.30 to 2.64 Å, where Th had 7 O at 2.14 to 2.57 Å. At a charge of +2, with one unpaired electron and 69% of the atoms' spin on one O, it has 7 O at 2.21 to 2.66 Å, where Th had 7 O at 2.14 to 2.57 Å, and lies 0.4 Å off the site, and one O atom has moved 2.4 Å off its site, and two O have formed a bond of 1.34 Å.", "At a charge of +2, HSE06 leaves a force of 0.9 eV/Å, net of any in the perfect cell, on an atom, so that state might gain up to some tenths of an eV by relaxing.", "HSE06 often makes so wide a gap too narrow, by a few tenths of an eV or, in the widest, by over 2 eV, so levels may lie further from one edge or both than is given, and one just inside the true gap may be missed."], "on_the_method": {"known_error": "Only two deep acceptors' levels were checked, which were 0.06 and 0.13 eV deeper than measured."}}, "run_times": {"this_property": ["Our DFT code, r²SCAN single point (26 atoms, 24 k-points): 16 s on 4 vCPUs (Intel Xeon).", "Our DFT code, HSE06 single point (26 atoms, 16 k-points): 49 s on 16 vCPUs (AMD EPYC).", "Our DFT code, r²SCAN single point with band energies (26 atoms, 75 k-points, bands at 4 k-points): 6 s on 16 vCPUs (AMD EPYC).", "Our DFT code, r²SCAN DFPT Γ-point phonons, permittivity and Born charges with their ground state (26 atoms, 24 k-points, further k-points of its own for the field's response): 84 s on 16 vCPUs (Intel Xeon).", "pydefect, finite-size charge corrections, 22 runs: 1 to 4 s each on 4 vCPUs, summing to 48 s.", "Its runs, timed or not, include those on the perfect crystal, and the semilocal search for the defect's structures."]}}